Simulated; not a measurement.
{"formula": "Rb3USn2S6", "space_group": "C2/m", "property": "Bader charges", "method": {"name": "r²SCAN+rVV10, with Bader's analysis of the density", "program": "our DFT code", "known_error": "In our tests on over 100 crystals, our DFT code's and VASP's mean charges of an element differed by 0.01 e in the median, and by about 0.3 e at most, in perchlorates, where our DFT code's match a calculation with all the electrons."}, "notes": ["A Bader charge is not an oxidation state: in a salt it's usually smaller, and in an alloy it also counts how the atoms share the space.", "Our own script averages the atoms' charges, and gives any maximum of the density on a bond between two like atoms of a non-metal or metalloid to those atoms.", "The values leave out spin–orbit coupling.", "The remaining notes are on the crystal's structure and ground state.", "A partly filled 5f shell has several states in r²SCAN, and a calculation can end in one that is up to 0.1 eV per atom above the lowest, with another gap and another ranking of the magnetic orders.", "The ground state's moments on uranium are the spins alone, without the orbital moments that spin–orbit coupling brings. The real moments on uranium, and their order, may be quite different, or they may vanish.", "r²SCAN puts the filled 5f levels of uranium too high and the empty ones too low, so the real gap may be much wider than r²SCAN's.", "With spin–orbit coupling a gap in r²SCAN+rVV10 is usually too narrow, so it needn't be nearer the real one than the gap without.", "r²SCAN+rVV10 can choose the wrong magnetic order, or give one to a crystal that really has none."], "values": {"mean_charges_e": {"Rb": 0.8, "U": 2.15, "Sn": 1.1, "S": -1.13}, "mean_basin_volumes_Å3": {"Rb": 27.8, "U": 18.9, "Sn": 23.1, "S": 31.5}}, "structure": {"cell": {"a": 7.264, "b": 12.543, "c": 7.78, "beta": 107.93}, "sites": [["Rb", "2a", 0, 0, 0], ["Rb", "4g", 0, 0.3232, 0], ["U", "2d", 0, 0.5, 0.5], ["Sn", "4h", 0, 0.1653, 0.5], ["S", "4i", 0.2593, 0, 0.6965], ["S", "8j", 0.2176, 0.3462, 0.6922]], "relaxed_in": "r²SCAN+rVV10", "starting_structure": "a calculated one from the Alexandria database"}, "ground_state": {"method": "r²SCAN+rVV10", "program": "our DFT code", "energy_above_hull_meV_per_atom": 5, "magnetic_order": "antiferromagnetic"}, "run_times": {"this_property": ["Our DFT code, r²SCAN+rVV10 single point with Bader charges (24 atoms, 90 k-points, spin-polarised): 1.7 min on 16 vCPUs (Intel Xeon)."]}}